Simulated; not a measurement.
{"formula": "AgIn2Sn", "space_group": "P4/mmm", "property": "plasma frequency and Fermi velocity", "method": {"name": "r²SCAN", "program": "The DFT code and BoltzTraP2 26.3.1", "known_error": "In our tests on 28 metals, its plasma frequencies missed the measured ones by 13% in the median and were mostly too high, most of all in the magnets Fe and FeSn, at 1.7 and 2.6 times the measured."}, "notes": ["BoltzTraP2 interpolated the bands from 3465 irreducible k-points. The sums over the Fermi surface are at 300 K, without spin–orbit coupling. The plasma frequency is Drude's, unscreened. All electrons are taken to have one mean free path λ, which isn't calculated. Correlations that make electrons heavier are left out.", "The remaining notes are on the crystal's structure and ground state.", "r²SCAN puts grey tin, the reference for Sn, about 0.1 eV per atom too far below white tin, the metal (against the real difference in Mehl et al., arXiv:2010.07168). So a metal's formation energy can be about 0.1 eV too high for each Sn atom, as our fit to measured intermetallics also finds, with a wide scatter. That changes its energy above the hull only where elemental Sn is a competing phase."], "values": {"plasma_frequency_eV": 8.5, "rms_fermi_velocity_1e5_m_per_s": 13.1, "resistivity_times_mean_free_path_1e-16_ohm_m2": 9.37, "lowest_plasma_frequency_eV": 7.89, "highest_plasma_frequency_eV": 8.8, "resistivity_times_mean_free_path_along_best_axis_1e-16_ohm_m2": 8.94, "resistivity_times_mean_free_path_along_worst_axis_1e-16_ohm_m2": 10.4}, "structure": {"cell": {"a": 3.241, "c": 8.982}, "sites": [["Ag", "1a", 0, 0, 0], ["In", "2h", 0.5, 0.5, 0.2183], ["Sn", "1b", 0, 0, 0.5]], "relaxed_in": "r²SCAN", "starting_structure": "a calculated one from the Alexandria database"}, "ground_state": {"method": "r²SCAN", "program": "dft", "energy_above_hull_meV_per_atom": 120, "magnetic_order": "none"}, "notes_on_the_results": {"notes": ["The plasma frequency is 8.80 eV in the ab plane and 7.89 along c, with a root mean square of 8.50. On their own k-mesh, these sums have 0.38 states per eV and atom at the Fermi level.", "The resistivity times λ is 8.94 × 10⁻¹⁶ Ω m² in the ab plane and 10.4 along c, with a harmonic mean of 9.37."]}, "run_times": {"this_property": ["r²SCAN single point with band energies, 7 runs (4 atoms, 432 k-points): from 9 s (bands at 90 k-points) to 18 s (bands at 484 k-points) on 4 vCPUs (AMD EPYC), summing to 1.7 min.", "r²SCAN single point with band energies, 3 runs (4 atoms, 432 k-points): from 8 s (bands at 1,732 k-points) to 13 s (bands at 1,733 k-points) on 16 vCPUs (AMD EPYC), summing to 30 s.", "BoltzTraP2, band interpolation and Boltzmann transport, 4 runs (4 atoms): from 10 s (4 bands, 90 irreducible k-points) to 19 s (5 bands, 1,276 irreducible k-points) on 4 vCPUs (Intel Xeon), summing to 51 s.", "BoltzTraP2, band interpolation and Boltzmann transport (4 atoms, 4 bands, 3,465 irreducible k-points): 64 s on 32 vCPUs (AMD EPYC).", "Together these used 52 vCPU-minutes."]}}